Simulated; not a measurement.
{"formula": "NaAgIrF6", "space_group": "P-31c", "property": "Mössbauer parameters", "of": {"nucleus": "193Ir"}, "method": {"name": "r²SCAN", "program": "dft", "known_error": "These runs use the DFT code's usual PAW data, as the ground state did."}, "notes": ["The hyperfine field rests on the calculated magnetic order, leaves out its orbital and dipolar parts, which can be as large, and isn't given as a value. It has hardly been tested at this nucleus, and may be several times off.", "Spin–orbit coupling is left out, which can move the gradients at and beside Ir. In our tests it moved some heavy elements' by next to nothing, and Bi's in Bi₂Se₃ by over half.", "The gradients are those of the magnetic state, whose order, uneven filling of the orbitals or slight distortion can give a site a gradient or an asymmetry that the structure's symmetry forbids.", "The gradient at Ir depends on how its open d shell is filled, which spin–orbit coupling, left out here, can change. In our tests on four salts of Fe with nearly degenerate d orbitals, the splittings were mostly 1.6 to 3 times too large.", "The remaining notes are on the crystal's structure and ground state.", "The magnetic orders were compared without spin–orbit coupling, which is strong on Ir, and can change which is lowest.", "r²SCAN can choose the wrong magnetic order, or give one to a crystal that really has none."], "caution": "The crystal's structure or ground state is in some doubt; see the notes after the results.", "structure": {"cell": {"a": 5.704, "c": 9.361}, "sites": [["Na", "2c", "1/3", "2/3", 0.25], ["Ag", "2b", 0, 0, 0], ["Ir", "2d", "2/3", "1/3", 0.25], ["F", "12i", 0.044, 0.3833, 0.6358]], "relaxed_in": "r²SCAN", "starting_structure": "a calculated one from the Alexandria database"}, "values": {"sites": {"Ir": {"isomer_shift_mm_per_s": -1.8, "quadrupole_splitting_mm_per_s": -6.35, "Vzz_1e21_V_per_m2": -41.2, "asymmetry": 0.04, "Vzz_axis": "towards a neighbouring F", "contact_hyperfine_field_T": null}}}, "ground_state": {"method": "r²SCAN", "program": "dft", "energy_above_hull_meV_per_atom": 11, "magnetic_order": "ferromagnetic", "kind_of_order_is_decided_in_this_method": false}, "notes_on_the_results": {"notes": ["The parameters are for atoms at rest. Velocities are for the γ ray of 73 keV. The splitting has the sign of eQVzz, for the ground level's tabulated quadrupole moment Q of +751 mb (Stone, IAEA, INDC(NDS)-0833, 2021).", "At Ir the calculation gives a contact hyperfine field of −43.3 T, counted as positive along the crystal's net spin moment.", "By Löwdin's projections in the DFT code, Ir's d orbitals hold 6.74 electrons, and dxy + dx²−y² − (dxz + dyz)/2 − dz² is −0.64, with z along the axis of Vzz. These counts move charge from anions to cations, so they compare only between sites with like neighbours, and to about 0.03 electron. A positive imbalance makes Vzz more positive, but uneven p orbitals, which aren't counted, often outweigh it.", "The isomer shift is against Ir metal, from the density at the nucleus by a straight line that is fitted to the measured shifts of 7 sites. So few sites make the known error itself unsure, and five of them are complex ions, which we calculated in salts of our own choice.", "The remaining notes are on the crystal's structure and ground state.", "The magnetic order is undecided, since the lowest states are too close to rank with confidence.", "The gap depends on the order: in r²SCAN and on the same k-points, another state, with opposed spins and no net moment, has a gap that is 0.11 eV wider.", "A distortion to a lower symmetry strains the crystal by up to 0.8% and shifts atoms by up to 0.09 Å, which is averaged out in the structure that is given.", "Without a U, the gap in r²SCAN of a compound with moments on an open d shell can be several times too narrow.", "We don't give the band gap with spin–orbit coupling, which is in doubt."]}, "run_times": {"this_property": ["r²SCAN single point with electric field gradients (18 atoms, 144 k-points, spin-polarised): 3.7 min on 4 vCPUs (Intel Xeon).", "r²SCAN single point (18 atoms, 144 k-points, spin-polarised): 41 s on 16 vCPUs (Intel Xeon).", "Together these used 26 vCPU-minutes."]}}